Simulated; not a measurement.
{"formula": "Pb2SCl2", "space_group": "P-3m1", "property": "orbital make-up of the electronic states", "method": {"name": "r²SCAN+rVV10, with Löwdin's projections of the states", "program": "our DFT code", "known_error": "In our tests on 61 crystals, our DFT code and VASP agreed within 0.05 eV on a centre and 1 point on a share nine times in ten, but another choice of orbitals often changes a share by 10 to 60% of itself, and typically moves a centre by 0.1 eV, or by 0.3 for an early metal's d and 0.7 for a metal's p."}, "notes": ["Our DFT code projects the states on free atoms' orbitals, made orthogonal by Löwdin's method, and our own script averages over energy, so counts and shares are approximate.", "A shell's centre is the mean energy of the middle 80% of its filled states, over all its element's atoms, and its marks are the means around their 10% and 90% points. Its count includes its share of the bonds, so a formally empty shell has one too.", "Energies are from the valence-band top, and states are counted down to −17 eV. A shell may have gaps between its marks, so its centre is a mean and needn't be a level. Weight in a distant band can pull a mark far out, and the centre too.", "The shares of the highest filled and the lowest empty state are means over any states that are degenerate with them. Those within 0.3 eV can differ, since a flatter band nearby can outweigh that state.", "The rest of the states lies in shells that aren't named, such as most elements' outer s, or in no orbital, as between the atoms.", "These states are calculated without spin–orbit coupling, which would split Pb 6p.", "The remaining notes are on the crystal's structure and ground state.", "Without spin–orbit coupling, the gap in r²SCAN+rVV10 of a compound of Pb, Bi or Po can be far wider than the real one, as it is in PbTe and Bi₂Te₃.", "With spin–orbit coupling a gap in r²SCAN+rVV10 is usually too narrow, so it needn't be nearer the real one than the gap without."], "caution": "The crystal's structure or ground state is in some doubt; see the notes after the results.", "structure": {"cell": {"a": 4.29, "c": 8.957}, "sites": [["Pb", "2d", "1/3", "2/3", 0.1892], ["S", "1a", 0, 0, 0], ["Cl", "2d", "1/3", "2/3", 0.6443]], "relaxed_in": "r²SCAN+rVV10", "starting_structure": "a calculated one from the Alexandria database"}, "values": {"filled_shells": {"Pb 6s": {"electrons_per_atom": 2.0, "centre_eV": -6.59, "lower_mark_eV": -8.5, "upper_mark_eV": -0.8}, "Pb 6p": {"electrons_per_atom": 1.4, "centre_eV": null, "lower_mark_eV": null, "upper_mark_eV": -1.4}, "S 3p": {"electrons_per_atom": 4.8, "centre_eV": -1.71, "lower_mark_eV": -4.9, "upper_mark_eV": -0.4}, "Cl 3p": {"electrons_per_atom": 5.4, "centre_eV": -2.6, "lower_mark_eV": -4.1, "upper_mark_eV": -1.1}}, "shares_within_0.3_eV_of_the_valence_band_top_percent": {"S 3p": 42, "Cl 3p": 28, "Pb 6s": 21, "Pb 6p": 6, "the rest": 2}, "shares_within_0.3_eV_of_the_conduction_band_bottom_percent": {"Pb 6p": 76, "Cl 3p": 2, "S 3p": 2, "Pb 6s": 1, "the rest": 19}, "shares_of_the_highest_filled_state_percent": {"S 3p": 57, "Pb 6s": 19, "Cl 3p": 15, "Pb 6p": 6, "the rest": 2}, "shares_of_the_lowest_empty_state_percent": {"Pb 6p": 77, "Pb 6s": 1, "the rest": 22}}, "ground_state": {"method": "r²SCAN+rVV10", "program": "our DFT code", "energy_above_hull_meV_per_atom": 65, "magnetic_order": "none"}, "notes_on_the_results": {"notes": ["Part of Pb 6p lies far down, among the s bands, which pull its lower mark down to −13.5 eV, and can pull its centre too, which comes out at −4.26 eV, so neither is given as a value.", "The remaining notes are on the crystal's structure and ground state.", "The crystal's relaxation moved far from the starting structure.", "The crystal's relaxation began in space group C2/m with 5 atoms in the primitive cell, and ended within 0.03 Å of the higher symmetry of space group P-3m1."]}, "run_times": {"this_property": ["Our DFT code, r²SCAN+rVV10 single point with density of states (5 atoms, 147 k-points, 1,575-point k-mesh for the density of states): 11 s on 16 vCPUs (Intel Xeon)."]}}